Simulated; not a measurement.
{"formula": "Se2F", "space_group": "P1", "property": "effective masses", "method": {"name": "r²SCAN+rVV10 without spin–orbit coupling or phonons, as the bare bands' conductivity masses, averaged over each edge's carriers at 300 K", "program": "The DFT code and BoltzTraP2 26.3.1"}, "notes": ["A carrier's mass is the harmonic mean over directions.", "The distance to the next band is the least at one k-point, among the states within 0.1 eV of the edge.", "Coordinates of k are in the reciprocal axes of the conventional cell."], "caution": "Some of these results are doubtful; see the notes after them.", "values": {"electron_mass_mₑ": 0.71, "electron_masses_by_direction_mₑ": {"at 2° from [1−1−1]": 0.44, "at 25° from the normal to the bc plane": 0.54, "at 20° from [110]": 11}, "electron_density_of_states_mass_mₑ": 1.4, "effective_density_of_conduction_states_at_300_K_per_cm3": 4.1e+19, "conduction_bottom_at": "zone-boundary point k = (−0.5, 0.5, 0.5)", "distance_to_the_next_conduction_band_eV": 1.89, "hole_mass_mₑ": 0.67, "hole_masses_by_direction_mₑ": {"at 33° from [111]": 0.31, "at 11° from [1−1−1]": 1.0, "at 23° from [110]": 3.2}, "hole_density_of_states_mass_mₑ": 0.95, "effective_density_of_valence_states_at_300_K_per_cm3": 2.3e+19, "valence_top_at": "zone-boundary point k = (0.5, 0, −0.5)", "distance_to_the_next_valence_band_eV": 1.74}, "structure": {"cell": {"a": 3.466, "b": 5.676, "c": 7.127, "alpha": 107.81, "beta": 100.26, "gamma": 106.79}, "sites": [["Se", "1a", 0, 0, 0], ["Se", "1a", 0.311, 0.3367, 0.3917], ["Se", "1a", 0.3323, 0.7014, 0.0279], ["Se", "1a", 0.6788, 0.1078, 0.5139], ["F", "1a", 0.2395, 0.9, 0.5987], ["F", "1a", 0.7956, 0.4401, 0.0642]], "relaxed_in": "r²SCAN+rVV10", "starting_structure": "a calculated one from the Alexandria database"}, "ground_state": {"method": "r²SCAN+rVV10", "program": "dft", "energy_above_hull_meV_per_atom": 129, "magnetic_order": "none"}, "notes_on_the_results": {"notes": ["The gap of these bands, 0.62 eV, is well under HSE06's with spin–orbit coupling, 1.13, so their edges may be other states than the real ones, or have other shapes.", "The remaining notes are on the crystal's structure and ground state.", "The crystal's relaxation moved far from the starting structure.", "At its size, the gap in r²SCAN+rVV10 is typically 20 to 40% too narrow, by our tests, and can be under half the real one."], "on_the_method": {"known_error": "These bands' gap is far from HSE06's, which our tests don't cover, and a light band's mass can then be off by a factor of two or more."}}, "run_times": {"this_property": ["r²SCAN+rVV10 single point with band energies, 5 runs (6 atoms, 192 k-points): from 11 s (bands at 264 k-points) to 17 s (bands at 320 k-points) on 16 vCPUs (Intel Xeon), summing to 71 s.", "BoltzTraP2, band interpolation and Boltzmann transport (6 atoms, 2 bands, 775 irreducible k-points): 18 s on 4 vCPUs (AMD EPYC).", "Together these used 20 vCPU-minutes."]}}